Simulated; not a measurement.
{"formula": "Sr2SnSe5", "space_group": "P2_12_12", "property": "relaxed structure and ground state", "method": {"name": "LDA", "program": "dft", "in_general": "The crystal is relaxed with density functional theory in a plane-wave PAW code, using LDA, the local density approximation, with spin. DFT starts from a learned potential's guess (PET-MAD or PET-OMat) where that lies near the starting structure, and from the starting structure too where the guess goes far. A few collinear magnetic orders are tried wherever a moment survives, and the relaxation keeps the starting symmetry unless such an order lowers it. All this is at 0 K, for perfectly ordered crystals, without zero-point energy, spin–orbit coupling, a Hubbard U or long-range dispersion forces.", "caveats": ["Its PAW files were made for PBE, and in tests two programs' LDA formation energies typically differed by 0.01 eV per atom, and by 0.02 in oxides."]}, "values": {"volume_Å3_per_atom": 25.28, "density_g_per_cm3": 5.66, "formation_energy_eV_per_atom": -1.223, "band_gap_eV": 0.8, "least_direct_gap_eV": 0.89, "magnetic_order": "none"}, "structure": {"cell": {"a": 11.905, "b": 16.16, "c": 8.408}, "sites": [["Sr", "4c", 0.1167, 0.1778, 0.2563], ["Sr", "4c", 0.1183, 0.1785, 0.7591], ["Sr", "4c", 0.2482, 0.4297, 0.2416], ["Sr", "4c", 0.2487, 0.4297, 0.7374], ["Sn", "4c", 0.0534, 0.6074, 0.5004], ["Sn", "4c", 0.0878, 0.6703, 0.9844], ["Se", "2a", 0, 0, 0.3364], ["Se", "2a", 0, 0, 0.8339], ["Se", "2b", 0, 0.5, 0.2687], ["Se", "2b", 0, 0.5, 0.7267], ["Se", "4c", 0.0574, 0.8885, 0.5144], ["Se", "4c", 0.0616, 0.8895, 0.0155], ["Se", "4c", 0.1256, 0.3246, 0.9942], ["Se", "4c", 0.1357, 0.3171, 0.4947], ["Se", "4c", 0.1274, 0.7392, 0.7138], ["Se", "4c", 0.1298, 0.7492, 0.2375], ["Se", "4c", 0.2385, 0.0715, 0.5146], ["Se", "4c", 0.2497, 0.5688, 0.9867]], "relaxed_in": "LDA", "starting_structure": "a measured one from the Crystallography Open Database", "before_relaxation": {"space_group": "P2_12_12", "cell": {"a": 12.057, "b": 16.583, "c": 8.639}, "sites": [["Sr", "4c", 0.1148, 0.1787, 0.2545], ["Sr", "4c", 0.1172, 0.1793, 0.7584], ["Sr", "4c", 0.2457, 0.4294, 0.2415], ["Sr", "4c", 0.247, 0.4291, 0.7404], ["Sn", "4c", 0.053, 0.6034, 0.5], ["Sn", "4c", 0.0927, 0.674, 0.9855], ["Se", "2a", 0, 0, 0.3489], ["Se", "2a", 0, 0, 0.8433], ["Se", "2b", 0, 0.5, 0.273], ["Se", "2b", 0, 0.5, 0.7204], ["Se", "4c", 0.0579, 0.8914, 0.5117], ["Se", "4c", 0.061, 0.8933, 0.0115], ["Se", "4c", 0.1179, 0.3254, 0.9945], ["Se", "4c", 0.1279, 0.3186, 0.495], ["Se", "4c", 0.1309, 0.7389, 0.723], ["Se", "4c", 0.1333, 0.7482, 0.2344], ["Se", "4c", 0.2424, 0.0731, 0.5132], ["Se", "4c", 0.2454, 0.5698, 0.9876]]}}, "measured": ["Measured at an unlisted temperature: a = 12.057 Å, b = 16.583 Å and c = 8.639 Å (Assoud et al., Chemistry of Materials, 2004; COD 4000404). The relaxed volume is 6.3% smaller. In the measured cell, the relaxed fractional coordinates put every atom within 0.11 Å of its measured place. One Se atom's 2 nearest Se in the measured crystal lie at a mean of 2.40 Å, and in the relaxed one the same atoms lie at a mean of 2.46 Å. Either the calculation or the measurement may be at fault, since published coordinates are often much less sure than the cell."], "notes_on_the_results": {"notes": ["Relaxed Sr₂SnSe₅: space group P2_12_12, 64 atoms in the primitive cell, 25.28 Å³ per atom, 5.66 g/cm³", "Neighbours: Sr1, Sr2, Sr3 and Sr4 have 9 Se at 3.02 to 3.44 Å. Sn1 has 6 Se (5 at 2.55 to 2.92 and 1 at 3.31 Å). Sn2 has 4 Se (2 at 2.53, 1 at 2.54 and 1 at 2.58 Å) [SnSe₄, with angles of 98 to 141°]. Se1 and Se2 have 2 Se at 2.44 to 2.46 Å (103 to 104° apart) and 4 Sr at 3.26 to 3.27 Å. Se3 and Se4 have 2 Sn at 2.65 to 2.69 Å (87 to 88° apart) and 2 Sr at 3.17 Å. Se5 and Se6 have 2 Se (1 at 2.44 to 2.46 and 1 at 3.05 Å) and 4 Sr at 3.13 to 3.23 Å. Se7, Se8, Se11 and Se12 have 1 Sn at 2.53 to 2.56 Å and 4 Sr at 3.02 to 3.24 Å. Se9 has 2 Sn at 2.58 and 2.92 Å, 1 Se at 3.05 Å and 3 Sr (1 at 3.21, 1 at 3.24 and 1 at 3.44 Å). Se10 has 2 Sn at 2.53 and 3.31 Å, 1 Se at 3.05 Å and 3 Sr (1 at 3.17, 1 at 3.21 and 1 at 3.26 Å). The shortest Sn–Sn distance is 3.70 Å and Sr–Sn 3.95 Å.", "Formation energy: −1.223 eV per atom, from fcc Sr (space group Fm-3m), white Sn (space group I4_1/amd; LDA puts this form 18 meV per atom lower than grey Sn) and trigonal Se (space group P3_121).", "Magnetism: no moments survive from a start with parallel spins.", "Band gap (LDA): 0.80 eV, indirect, from the zone-boundary point k = (0, 0, 0.5) to Γ. The least direct gap is 0.89 eV, at a point near k = (0, 0.17, 0). Here k is in the reciprocal axes of the conventional cell."]}, "run_times": {"this_calculation": ["The learned potential PET-MAD, first guess at the structure, which DFT may not use (64 atoms): 13 s on 4 vCPUs (AMD EPYC).", "LDA single point, 2 runs (64 atoms): 55 s (8 k-points, spin-polarised) and 6.2 min (36 k-points) on 16 vCPUs.", "LDA relaxation (64 atoms, 12 k-points, 8 steps): 85 s on 16 vCPUs (AMD EPYC).", "LDA single point with band energies, 3 runs (64 atoms, 16 k-points): from 89 s (bands at 14 k-points) to 3.2 min (bands at 30 k-points) on 16 vCPUs, summing to 7.8 min.", "Together these used 4.4 vCPU-hours."]}}